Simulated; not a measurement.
{"formula": "Cs2InI5", "space_group": "I4mm", "property": "relaxed structure and formation energy", "method": {"name": "r²SCAN+rVV10", "program": "our DFT code"}, "notes": ["The values with spin–orbit coupling rest on a further run, with no atom moved. All the others leave it out. In our tests on six compounds, our DFT code and VASP differed by 0.01 eV per atom on average in the coupling's effect on the formation energy.", "The hull is built from a list of measured and predicted phases of these elements, in the same method. Most of those were relaxed by a learned potential and then loosely by DFT, which in a few left the potential's cell as it was.", "A label such as I1 counts that element's sites, in the structure's order.", "The formation energy is relative to bcc Cs, fcc In and solid I₂.", "Our list of phases has no other structure of this formula, so none was compared.", "The gap of a halide in r²SCAN+rVV10 is typically 25 to 35% too narrow, by our tests.", "With spin–orbit coupling a gap in r²SCAN+rVV10 is usually too narrow, so it needn't be nearer the real one than the gap without."], "structure": {"cell": {"a": 8.573, "c": 10.824}, "sites": [["Cs", "4b", 0, 0.5, 0], ["In", "2a", 0, 0, 0.203], ["I", "2a", 0, 0, 0.95], ["I", "8c", 0.2328, 0.2328, 0.2542]], "relaxed_in": "r²SCAN+rVV10", "before_relaxation": {"source": "a guess, made by putting other elements into a known structure and scaling its cell", "space_group": "I4mm", "cell": {"a": 9.095, "c": 10.695}, "sites": [["Cs", "4b", 0, 0.5, 0], ["In", "2a", 0, 0, 0.1979], ["I", "2a", 0, 0, 0.9267], ["I", "8c", 0.229, 0.229, 0.257]]}}, "values": {"formation_energy_eV_per_atom": -1.21, "energy_above_hull_meV_per_atom": 33, "cohesive_energy_eV_per_atom": 2.64, "band_gap_eV": 1.86, "gap_is_direct": false, "least_direct_gap_eV": 1.93, "density_g_per_cm3": 4.24, "volume_Å3_per_atom": 49.72, "magnetic_order": "none", "formation_energy_with_spin_orbit_eV_per_atom": -1.2, "band_gap_with_spin_orbit_eV": 1.66, "least_direct_gap_with_spin_orbit_eV": 1.69, "dimensions_of_bonding": 3, "is_polar": true, "nearest_neighbours_Å": {"In–I": 2.74, "Cs–I": 4.04}, "neighbours": {"Cs": "10 I (4 at 4.04, 4 at 4.10 and 2 at 4.32 Å)", "In": "5 I (1 at 2.74 and 4 at 2.88 Å) [InI₅ square pyramid]", "I1": "1 In at 2.74 Å and 4 Cs at 4.32 Å", "I2": "1 In at 2.88 Å and 4 Cs (2 at 4.04 and 2 at 4.10 Å)"}, "lowest_mixture_of_other_formulas": [{"formula": "CsInI4", "space_group": "P2_1/c", "share_of_atoms": 0.75, "formation_energy_eV_per_atom": -1.058, "structure_is_from": "the Materials Project"}, {"formula": "CsI", "space_group": "Pm-3m", "share_of_atoms": 0.25, "formation_energy_eV_per_atom": -1.802, "structure_is_from": "the Materials Project"}], "energy_above_that_mixture_meV_per_atom": 33}, "notes_on_the_results": {"notes": ["DFT reaches this structure both by itself and after a learned potential has taken the relaxation's first steps. No distortion of lower symmetry was looked for, except any that an order of spins or orbitals brings, so the crystal may be unstable against one.", "No moments survive from a start with parallel spins.", "The band gap is indirect, from a point near k = (0.29, 0, 0) to Γ. At their nearest, the two edges' k-points lie 0.22 Å⁻¹ apart. The least direct gap lies at Γ. Here k is in the reciprocal axes of the conventional cell."], "on_the_method": {"known_error": "On compounds with a large volume per atom in our tests, it missed measured formation enthalpies by 0.06 eV per atom and volumes by 1.7% on average. Its competing phases and elements may have used any of our builds. Put on one zero, their energies agreed within 0.13 meV per atom in nine of ten, but about one magnetic run in fifty ended in another state."}}, "run_times": {"relaxation_and_ground_state": ["The learned potential PET-MAD, first guess at the structure, which DFT may not use (8 atoms): 14 s on 4 vCPUs (AMD EPYC).", "Our DFT code, r²SCAN+rVV10 single point, 3 runs (8 atoms): from 15 s (16 k-points) to 38 s (3×3×3 k-mesh, spin-polarised) on 4 vCPUs (Intel Xeon), summing to 78 s.", "Our DFT code, r²SCAN+rVV10 relaxation, 2 runs (8 atoms, 7 steps): 21 s (3×3×3 k-mesh) and 35 s (16 k-points) on 4 vCPUs (Intel Xeon).", "Our DFT code, r²SCAN+rVV10 relaxation (8 atoms, 5×5×5 k-mesh, 5 steps): 14 s on 16 vCPUs (Intel Xeon).", "Our DFT code, r²SCAN+rVV10 single point with band energies, 3 runs (8 atoms, 3×3×3 k-mesh): from 19 s (bands at 10 k-points) to 25 s (bands at 15 k-points) on 4 vCPUs (Intel Xeon), summing to 69 s.", "Our DFT code, r²SCAN+rVV10+SOC single point with band energies, 2 runs (8 atoms, 16 k-points): 7 s (with a search for the band edges over many further k-points) and 15 s (bands at 10 k-points) on 16 vCPUs.", "Together these used 24 vCPU-minutes."]}}